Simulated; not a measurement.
{"formula": "CaRh2As2", "space_group": "I4/mmm", "property": "orbital make-up of the electronic states", "method": {"name": "r²SCAN, with Löwdin's projections of the states", "program": "our DFT code", "known_error": "In our tests on 61 crystals, our DFT code and VASP agreed within 0.05 eV on a centre and 1 point on a share nine times in ten, but another choice of orbitals often changes a share by 10 to 60% of itself, and typically moves a centre by 0.1 eV, or by 0.3 for an early metal's d and 0.7 for a metal's p."}, "notes": ["Our DFT code projects the states on free atoms' orbitals, made orthogonal by Löwdin's method, and our own script averages over energy, so counts and shares are approximate.", "A shell's centre is the mean energy of the middle 80% of its filled states, over all its element's atoms, and its marks are the means around their 10% and 90% points. Its count includes its share of the bonds, so a formally empty shell has one too.", "Energies are from the Fermi level, and states are counted down to −12 eV, or −17 for As 4s and As 4p. A shell may have gaps between its marks, so its centre is a mean and needn't be a level. Weight in a distant band can pull a mark far out, and the centre too.", "Densities of states are of both spins, and are converged to about 5%, except beside narrow peaks and in dips. Those at the Fermi level are averaged over about 0.1 eV, so beside a steep edge they take in its tail.", "The rest of the states lies in shells that aren't named, such as most elements' outer s, or in no orbital, as between the atoms. Most metals' empty p shells aren't projected on, so their neighbours' counts and shares take in part of that weight.", "The empty d shell of Ca is projected on for the shares, and not for the counts.", "The d shell of Ca is wide enough to take in part of the neighbours' states, so its weight at the Fermi level can be too high."], "caution": "The crystal's structure or ground state is in some doubt; see the notes after the results.", "structure": {"cell": {"a": 4.156, "c": 10.433}, "sites": [["Ca", "2a", 0, 0, 0], ["Rh", "4d", 0, 0.5, 0.25], ["As", "4e", 0, 0, 0.3754]], "relaxed_in": "r²SCAN", "starting_structure": "a calculated one from the Open Quantum Materials Database"}, "values": {"filled_shells": {"Rh 4d": {"electrons_per_atom": 8.4, "centre_eV": -3.16, "lower_mark_eV": -5.5, "upper_mark_eV": -1.2}, "As 4s": {"electrons_per_atom": 1.6, "centre_eV": -12.32, "lower_mark_eV": -13.6, "upper_mark_eV": -6.4}, "As 4p": {"electrons_per_atom": 3.7, "centre_eV": -4.78, "lower_mark_eV": -6.6, "upper_mark_eV": -1.4}}, "states_at_the_fermi_level_per_eV_per_atom": 0.53, "mean_states_per_eV_per_atom_in_ranges_from_the_fermi_level": {"−1.5 to 0 eV": 0.44, "−0.3 to 0 eV": 0.63, "0 to 0.3 eV": 0.59, "0 to 1.5 eV": 0.51}, "shares_at_the_fermi_level_percent": {"Rh 4d": 55, "As 4p": 25, "Ca 3d": 11, "As 4s": 3, "the rest": 6}, "states_at_the_fermi_level_per_eV_per_atom_of_its_element": {"Ca 3d": 0.3, "Rh 4d": 0.73, "As 4s": 0.038, "As 4p": 0.33}}, "ground_state": {"method": "r²SCAN", "program": "our DFT code", "energy_above_hull_meV_per_atom": 38, "magnetic_order": "antiferromagnetic", "kind_of_order_is_decided_in_this_method": false}, "notes_on_the_results": {"notes": ["Within 1.5 eV of the Fermi level the density of states, per eV and atom and averaged over about 0.1 eV, is highest (0.82) at +0.35 eV. It stays above half of that from −0.47 to +0.97 eV. Within 1.5 eV of the Fermi level it is lowest (0.29) at −0.80 eV.", "The remaining notes are on the crystal's structure and ground state.", "The magnetic order is undecided, since the lowest states are too close to rank with confidence. DFT often gives a metal weak moments that the real one lacks, so this one's may not be real."]}, "run_times": {"this_property": ["Our DFT code, r²SCAN single point with density of states, 2 runs (10 atoms, 324 k-points, 1,792-point k-mesh for the density of states, spin-polarised): 24 to 48 s each on 16 vCPUs (Intel Xeon).", "Of these, the runs added for the analysis of the shells (methods run: r²SCAN) used 13 vCPU-minutes.", "Of these, the runs added for the analysis of the Fermi level (methods run: r²SCAN) used 6.4 vCPU-minutes.", "A calculation may also rest on runs that weren't added for it."]}}